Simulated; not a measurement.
{"formula": "C11H20PPd", "space_group": "P-1", "property": "effective masses", "method": {"name": "r²SCAN+rVV10 without spin–orbit coupling or phonons, as the bare bands' conductivity masses, averaged over each edge's carriers at 300 K", "program": "The DFT code and BoltzTraP2 26.3.1"}, "notes": ["A carrier's mass is the harmonic mean over directions.", "The distance to the next band is the least at one k-point, among the states within 0.1 eV of the edge.", "A density-of-states mass gives the effective density of states at 300 K, and can lie under the conductivity mass where a band isn't parabolic.", "Values are capped at 50 mₑ. A heavier mass is only rough, and the interpolation's noise can make it far too light.", "Coordinates of k are in the reciprocal axes of the conventional cell.", "The remaining notes are on the crystal's structure and ground state.", "In a crystal of molecules, the gap in r²SCAN+rVV10 was typically 35 to 45% narrower than by G₀W₀ in our tests."], "structure": {"cell": {"a": 8.194, "b": 8.303, "c": 9.5, "alpha": 87.48, "beta": 75.89, "gamma": 63.05}, "sites": [["Pd", "2i", 0.077, 0.0467, 0.0919], ["C", "2i", 0.0314, 0.38, 0.3184], ["C", "2i", 0.026, 0.2798, 0.964], ["C", "2i", 0.0699, 0.1651, 0.8378], ["C", "2i", 0.1018, 0.8007, 0.1974], ["C", "2i", 0.161, 0.6013, 0.5972], ["C", "2i", 0.1786, 0.6141, 0.9949], ["C", "2i", 0.2538, 0.6616, 0.0906], ["C", "2i", 0.2517, 0.0234, 0.4011], ["C", "2i", 0.4158, 0.1636, 0.1566], ["C", "2i", 0.4238, 0.8375, 0.3606], ["C", "2i", 0.4859, 0.2448, 0.2549], ["P", "2i", 0.1963, 0.1481, 0.24], ["H", "2i", 0.0173, 0.4672, 0.2277], ["H", "2i", 0.0952, 0.4228, 0.3882], ["H", "2i", 0.1098, 0.8259, 0.3056], ["H", "2i", 0.1206, 0.3291, 0.9841], ["H", "2i", 0.1266, 0.0085, 0.458], ["H", "2i", 0.1508, 0.6765, 0.4997], ["H", "2i", 0.2094, 0.0885, 0.7672], ["H", "2i", 0.2212, 0.6523, 0.6644], ["H", "2i", 0.2578, 0.5191, 0.8997], ["H", "2i", 0.2599, 0.4596, 0.5618], ["H", "2i", 0.2712, 0.1055, 0.4765], ["H", "2i", 0.4028, 0.6095, 0.0848], ["H", "2i", 0.3909, 0.2433, 0.0622], ["H", "2i", 0.3884, 0.3875, 0.2875], ["H", "2i", 0.3769, 0.7648, 0.8031], ["H", "2i", 0.4195, 0.7677, 0.2678], ["H", "2i", 0.4304, 0.7513, 0.4512], ["H", "2i", 0.4446, 0.1511, 0.6692], ["H", "2i", 0.5042, 0.1727, 0.3534], ["H", "2i", 0.4756, 0.973, 0.8874]], "relaxed_in": "r²SCAN+rVV10", "starting_structure": "a measured one from the Crystallography Open Database"}, "values": {"electron_mass_mₑ": 4.5, "electron_masses_by_direction_mₑ": {"at 6° from b": 1.9, "at 16° from [1−11]": 9.0, "at 18° from [10−1]": 38}, "electron_density_of_states_mass_mₑ": 4.7, "effective_density_of_conduction_states_at_300_K_per_cm3": 2.6e+20, "conduction_bottom_at": "zone-boundary point k = (0, 0, 0.5)", "distance_to_the_next_conduction_band_eV": 1.09, "hole_mass_mₑ": 14, "hole_masses_by_direction_mₑ": {"at 8° from b": 5.7, "at 18° from [101]": 35, "at 15° from [10−1]": "over 50"}, "hole_density_of_states_mass_mₑ": 9.0, "effective_density_of_valence_states_at_300_K_per_cm3": 6.8e+20, "valence_top_at": "zone-boundary point k = (0.5, 0.5, 0.5)", "distance_to_the_next_valence_band_eV": 0.36}, "ground_state": {"method": "r²SCAN+rVV10", "program": "dft", "energy_above_hull_meV_per_atom": 128, "magnetic_order": "none"}, "notes_on_the_results": {"notes": ["Holes, whose edge lies at the zone-boundary point k = (0.5, 0.5, 0.5): 5.69 mₑ at 8° from b, 35.1 at 18° from [101] and 58 at 15° from [10−1], with a harmonic mean of 13.5. Their density-of-states mass, with all bands and valleys, is 9.04 mₑ. At the edge's own wavevector, the next band lies 0.54 eV lower. Among the states within 0.1 eV of the edge, that vertical distance falls to about 0.36 eV.", "The remaining notes are on the crystal's structure and ground state.", "Its volume ends 5% smaller than in the measured structure from which it began. The calculation leaves out thermal and zero-point expansion."], "on_the_method": {"known_error": "We have no test on crystals of molecules or on bands as narrow as its electrons' and holes', whose masses depend strongly on the functional, and whose real carriers often hop as small polarons."}}, "run_times": {"this_property": ["r²SCAN+rVV10 single point with band energies, 5 runs (66 atoms, 18 k-points): from 13 s (bands at 44 k-points) to 48 s (bands at 320 k-points) on 16 vCPUs (AMD EPYC), summing to 2.6 min.", "BoltzTraP2, band interpolation and Boltzmann transport (66 atoms, 3 bands, 349 irreducible k-points): 5 s on 4 vCPUs (AMD EPYC).", "Together these used 42 vCPU-minutes."]}}